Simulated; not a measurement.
{"formula": "Au2SbTe2", "space_group": "P-3m1", "property": "Mössbauer parameters", "of": {"nucleus": "121Sb"}, "method": {"name": "r²SCAN+rVV10", "program": "dft", "known_error": "In our tests its isomer shifts missed 16 measured ones by 0.5 mm/s on average, and its quadrupole couplings missed 83 measured ones of various elements, three of them Sb's, by 10% in the median."}, "notes": ["The parameters are for atoms at rest. Velocities are for the γ ray of 37.13 keV. The coupling is eQVzz, for the ground level's tabulated quadrupole moment Q of −543 mb (Stone, IAEA, INDC(NDS)-0833, 2021).", "The isomer shift is against InSb, from the density at the nucleus by a straight line that is fitted to the measured shifts of 16 sites. In our tests that line put InSb itself at +0.47 mm/s, and not at zero. How well it ranks similar crystals hasn't been tested.", "Spin–orbit coupling is left out, which can move the gradients at and beside Au, Sb and Te. In our tests it moved some heavy elements' by next to nothing, and Bi's in Bi₂Se₃ by over half."], "caution": "Some of these results are doubtful; see the notes after them.", "values": {"sites": {"Sb": {"isomer_shift_mm_per_s": -2.4, "quadrupole_coupling_mm_per_s": -1.62, "Vzz_1e21_V_per_m2": 3.7, "asymmetry": 0, "Vzz_axis": "along c"}}}, "structure": {"cell": {"a": 4.055, "c": 8.925}, "sites": [["Au", "2d", "1/3", "2/3", 0.1854], ["Sb", "1a", 0, 0, 0], ["Te", "2d", "1/3", "2/3", 0.6508]], "relaxed_in": "r²SCAN+rVV10", "starting_structure": "a calculated one from the Alexandria database"}, "ground_state": {"method": "r²SCAN+rVV10", "program": "dft", "energy_above_hull_meV_per_atom": 109, "magnetic_order": "none"}, "notes_on_the_results": {"notes": ["At Sb, a coarser mesh of k-points changes the quadrupole coupling by 0.14 mm/s.", "By Löwdin's projections, Sb's valence shell holds 1.86 s and 3.33 p electrons, of which the p orbital along the axis of Vzz holds 1.08 electrons, and the two across it 1.13 each on average. These counts move charge from anions to cations, so they compare only between sites with like neighbours, and to about 0.03 electron. In our tests an imbalance of under 0.2 electron followed the gradient poorly. In a few test crystals an s electron was worth about −19 mm/s of shift, and a p electron +1."]}, "run_times": {"this_property": ["r²SCAN+rVV10 single point with electric field gradients (5 atoms, 3,600 k-points): 16 s on 16 vCPUs (Intel Xeon).", "r²SCAN+rVV10 single point with electric field gradients (5 atoms, 1,701 k-points): 27 s on 4 vCPUs (Intel Xeon).", "r²SCAN+rVV10 single point (5 atoms, 882 k-points): 26 s on 4 vCPUs (Intel Xeon).", "Together these used 7.8 vCPU-minutes."]}}